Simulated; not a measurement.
{"formula": "CeRhAs", "space_group": "Pnma", "property": "relaxed structure and ground state", "method": {"name": "OFR2", "program": "VASP 6.6.1", "in_general": "The crystal is relaxed with density functional theory in VASP, a plane-wave PAW code, using OFR2, a meta-GGA functional that takes the density's Laplacian in place of the orbitals' kinetic energy, with spin. DFT starts from a learned potential's guess (PET-MAD or PET-OMat) where that lies near the starting structure, and from the starting structure too where the guess goes far. A few collinear magnetic orders are tried wherever a moment survives, and the relaxation keeps the starting symmetry unless such an order lowers it. All this is at 0 K, for perfectly ordered crystals, without zero-point energy, spin–orbit coupling, a Hubbard U or long-range dispersion forces. VASP gives the energies, forces and stresses, and our own optimiser moves the atoms and the cell, with the stress corrected for the finite cutoff. In our tests 14 of 17 magnets with up to four atoms gave a result, for 4 to 38 core-hours each, and most larger ones hadn't after three hours on 16 CPUs. Its stress missed its energy's slope by enough to move the volumes of elemental H, Mn and Fe by 4 to 5%, and its forces on Zr were noisy by up to 0.08 eV/Å. Two elements that it doesn't take here converged in it to energies that seem too low by over 0.1 eV per atom, and a compound could do the same.", "caveats": ["In our tests this functional took one or more elements, which it isn't run on, to energies that seem too low by over 0.1 eV per atom. A compound could do the same."]}, "caution": "Some of these results are doubtful; see the notes after them.", "values": {"volume_Å3_per_atom": 19.71, "density_g_per_cm3": 8.93, "formation_energy_eV_per_atom": -1.176, "band_gap_eV": 0.0, "magnetic_order": "none"}, "structure": {"cell": {"a": 7.548, "b": 4.384, "c": 7.147}, "sites": [["Ce", "4c", -0.0099, 0.25, 0.2282], ["Rh", "4c", 0.2527, 0.25, 0.5613], ["As", "4c", 0.2843, 0.25, 0.9069]], "relaxed_in": "OFR2", "starting_structure": "a measured one from the Crystallography Open Database", "before_relaxation": {"space_group": "Pnma", "cell": {"a": 7.535, "b": 4.308, "c": 7.365}, "sites": [["Ce", "4c", 0.0018, 0.25, 0.2278], ["Rh", "4c", 0.2212, 0.25, 0.5758], ["As", "4c", 0.2639, 0.25, 0.9125]]}}, "measured": ["Measured at an unlisted temperature: a = 7.535 Å, b = 4.308 Å and c = 7.365 Å (Journal of Alloys and Compounds 313, 5, 2000; COD 1521878). The relaxed volume is 1.1% smaller. In the measured cell, the relaxed fractional coordinates put every atom within 0.26 Å of its measured place. One As atom's nearest Ce in the measured crystal lies at 3.05 Å, and in the relaxed one those two lie 3.19 Å apart. One Rh atom's 2 nearest Ce in the measured crystal lie at a mean of 3.06 Å, and in the relaxed one the same atoms lie at a mean of 2.92 Å. Either the calculation or the measurement may be at fault, since published coordinates are often much less sure than the cell."], "notes_on_the_results": {"notes": ["Relaxed CeRhAs: space group Pnma, 12 atoms in the primitive cell, 19.71 Å³ per atom, 8.93 g/cm³", "Neighbours: Ce has 6 Rh (1 at 2.74 and 5 at 3.10 to 3.23 Å), 6 As at 3.04 to 3.19 Å and 2 Ce at 3.79 Å. Rh has 3 As (2 at 2.47 and 1 at 2.48 Å) and 6 Ce (1 at 2.74 and 5 at 3.10 to 3.23 Å). As has 3 Rh (2 at 2.47 and 1 at 2.48 Å) and 6 Ce at 3.04 to 3.19 Å.", "This relaxation began from a learned potential's guess, far from the starting structure, from which the calculation couldn't be completed.", "Formation energy: −1.176 eV per atom, from fcc Ce (space group Fm-3m), fcc Rh (space group Fm-3m) and grey As (space group R-3m).", "Ce's 4f electrons are in the valence. Functionals often place such levels poorly, and we haven't tested OFR2 on them.", "Magnetism: no moments. No lower state came from starting with parallel spins. The first, coarse run had moments, which died in the relaxation.", "Band gap (OFR2): none, or under 0.05 eV, as the valence and conduction bands touch or nearly do. They are at most 0.04 eV apart, and the search goes no further. The density of states at the Fermi level, averaged over about 0.1 eV, is 0.22 per eV per atom."]}, "run_times": {"this_calculation": ["VASP, OFR2 single point, 3 runs (12 atoms, light settings): from 7.6 min (90 k-points) to 16 min (24 k-points, spin-polarised) on 4 vCPUs, summing to 35 min.", "VASP, OFR2 single point, 2 runs (12 atoms): 8.5 min (90 k-points, spin-polarised, light settings) and 10 min (192 k-points) on 16 vCPUs.", "The learned potential PET-OMat, finite-difference Hessian to precondition DFT's relaxation, 4 runs (12 atoms): 9 to 14 s each on 4 vCPUs (AMD EPYC), summing to 43 s.", "VASP, OFR2 relaxation, with its SCF unconverged, 3 runs (12 atoms, spin-polarised): from 43 min to 85 min (both of those: 45 k-points) on 16 vCPUs (AMD EPYC), summing to 3.2 h.", "VASP, check of an input that wasn't run, unfinished, 2 runs: 2 s each on 16 vCPUs.", "VASP, OFR2 relaxation, 3 runs (12 atoms): from 21 min (192 k-points, 4 steps) to 2.6 h (90 k-points, spin-polarised, 6 steps) on 16 vCPUs, summing to 4.4 h.", "VASP, OFR2 single point with band energies (12 atoms, 180 k-points, bands at 435 k-points): 32 min on 16 vCPUs (AMD EPYC).", "Together these used 139 vCPU-hours."]}}